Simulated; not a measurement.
{"formula": "CsRbHCl", "space_group": "R3m", "property": "relaxed structure and formation energy", "method": {"name": "r²SCAN+rVV10", "program": "dft"}, "notes": ["A learned potential took the relaxation's first steps, and DFT finished it. No distortion of lower symmetry was looked for, except any that an order of spins or orbitals brings, so the crystal may be unstable against one.", "The hull is built from a list of measured and predicted phases of these elements, in the same method. Most of those were relaxed by a learned potential and then loosely by DFT, which in a few left the potential's cell as it was.", "The formation energy leaves out zero-point energy, which matters with so much hydrogen.", "The formation energy is relative to bcc Cs, bcc Rb, H₂ molecules and Cl₂ molecules.", "Our list of phases has no other structure of this formula, so none was compared.", "The gap in r²SCAN+rVV10 is typically 20 to 30% too narrow, by our tests."], "values": {"formation_energy_eV_per_atom": -1.275, "energy_above_hull_meV_per_atom": 35, "cohesive_energy_eV_per_atom": 2.59, "band_gap_eV": 3.59, "gap_is_direct": false, "least_direct_gap_eV": 3.84, "density_g_per_cm3": 3.15, "volume_Å3_per_atom": 33.54, "magnetic_order": "none", "dimensions_of_bonding": 3, "is_polar": true, "nearest_neighbours_Å": {"Rb–H": 3.07, "Cs–H": 3.18, "Rb–Cl": 3.25}, "neighbours": {"Cs": "3 H at 3.18 Å and 3 Cl at 3.41 Å [CsH₃Cl₃ octahedron, angles 83 to 93°]", "Rb": "3 H at 3.07 Å and 3 Cl at 3.25 Å [RbH₃Cl₃ octahedron, uneven bonds, angles 88 to 95°]", "H": "3 Rb at 3.07 Å and 3 Cs at 3.18 Å", "Cl": "3 Rb at 3.25 Å and 3 Cs at 3.41 Å"}, "lowest_mixture_of_other_formulas": [{"formula": "CsCl", "space_group": "Pm-3m", "share_of_atoms": 0.5, "formation_energy_eV_per_atom": -2.341, "structure_is_from": "the Materials Project"}, {"formula": "RbH", "space_group": "Fm-3m", "share_of_atoms": 0.5, "formation_energy_eV_per_atom": -0.279, "structure_is_from": "the Materials Project"}], "energy_above_that_mixture_meV_per_atom": 35}, "structure": {"cell": {"a": 4.533, "c": 22.619}, "sites": [["Cs", "3a", 0, 0, 0], ["Rb", "3a", 0, 0, 0.4842], ["H", "3a", 0, 0, 0.7467], ["Cl", "3a", 0, 0, 0.2364]], "relaxed_in": "r²SCAN+rVV10", "before_relaxation": {"source": "a calculated one from the Alexandria database", "space_group": "R3m", "cell": {"a": 4.643, "c": 22.981}, "sites": [["Cs", "3a", 0, 0, 0], ["Rb", "3a", 0, 0, 0.486], ["H", "3a", 0, 0, 0.7465], ["Cl", "3a", 0, 0, 0.2377]]}}, "notes_on_the_results": {"notes": ["No moments survive from a start with parallel spins.", "The band gap is indirect, from a point near k = (0.3, 0.3, 1.4) to the zone-boundary point k = (0, 0, 1.5). The least direct gap lies at the zone-boundary point k = (0, 0, 1.5). Here k is in the reciprocal axes of the conventional cell."], "on_the_method": {"known_error": "On compounds with a large volume per atom in our tests, it missed measured formation enthalpies by 0.06 eV per atom and volumes by 1.7% on average. Its competing phases and elements may have used any of our builds. Put on one zero, their energies agreed within 0.13 meV per atom in nine of ten, but about one magnetic run in fifty ended in another state."}}, "run_times": {"relaxation_and_ground_state": ["The learned potential PET-MAD, first guess at the structure, which DFT may not use (4 atoms): 12 s on 4 vCPUs (AMD EPYC).", "r²SCAN+rVV10 single point, 2 runs (4 atoms): 6 s (64 k-points, spin-polarised) and 12 s (256 k-points) on 4 vCPUs (Intel Xeon).", "r²SCAN+rVV10 relaxation (4 atoms, 64 k-points, 7 steps): 9 s on 4 vCPUs (Intel Xeon).", "r²SCAN+rVV10 single point with band energies, 3 runs (4 atoms, 64 k-points): from 5 s (bands at 7 k-points) to 12 s (bands at 42 k-points) on 4 vCPUs (Intel Xeon), summing to 26 s.", "Together these used 4.3 vCPU-minutes."]}}